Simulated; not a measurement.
{"formula": "Al4GeO8", "space_group": "C2/m", "property": "electric field gradients and quadrupole couplings", "method": {"name": "r²SCAN", "program": "dft", "known_error": "In our tests on 74 crystals, 83 quadrupole couplings of various elements lay typically 10% from the measured ones, and within 25% four times in five, though small ones can be far off."}, "notes": ["The gradients are for atoms at rest. Vzz is the tensor's principal value of largest size. A coupling is the size of eQVzz/h, for the isotope's tabulated quadrupole moment Q (Stone, IAEA, INDC(NDS)-0833, 2021). A site's number counts its element's sites in the structure's order.", "The remaining notes are on the crystal's structure and ground state.", "The gap in r²SCAN is typically 20 to 30% too narrow, by our tests."], "caution": "Some of these results are doubtful; see the notes after them.", "structure": {"cell": {"a": 11.731, "b": 2.911, "c": 9.144, "beta": 124.61}, "sites": [["Al", "4i", 0.2396, 0, 0.6357], ["Al", "4i", 0.4622, 0, 0.2856], ["Ge", "2a", 0, 0, 0], ["O", "4i", 0.1072, 0, 0.69], ["O", "4i", 0.1651, 0, 0.2205], ["O", "4i", 0.3557, 0, 0.5403], ["O", "4i", 0.4386, 0, 0.0773]], "relaxed_in": "r²SCAN", "starting_structure": "a calculated one, made by putting other elements into a structure from the Materials Project or the Crystallography Open Database and relaxing it with the learned potential PET-OMat"}, "values": {"sites": {"Al1": {"Vzz_1e21_V_per_m2": -1.0, "asymmetry": 0.2, "Vzz_axis": "along b", "isotope": "27Al", "quadrupole_coupling_size_MHz": 3.55, "highest_NQR_line_MHz": 1.06}, "Al2": {"Vzz_1e21_V_per_m2": 0.84, "asymmetry": 0.61, "Vzz_axis": "towards a neighbouring O", "isotope": "27Al", "quadrupole_coupling_size_MHz": 2.98, "highest_NQR_line_MHz": 0.839}, "Ge": {"Vzz_1e21_V_per_m2": -8.26, "asymmetry": 0.36, "isotope": "73Ge", "quadrupole_coupling_size_MHz": 39.2, "highest_NQR_line_MHz": 6.46}, "O1": {"Vzz_1e21_V_per_m2": -5.85, "asymmetry": 0.28, "isotope": "17O", "quadrupole_coupling_size_MHz": 3.62, "highest_NQR_line_MHz": 1.07}, "O2": {"Vzz_1e21_V_per_m2": -7.77, "asymmetry": 0.99, "isotope": "17O", "quadrupole_coupling_size_MHz": 4.81, "highest_NQR_line_MHz": 1.27}, "O3": {"Vzz_1e21_V_per_m2": 1.45, "asymmetry": 0.53, "isotope": "17O", "quadrupole_coupling_size_MHz": 0.895, "highest_NQR_line_MHz": 0.256}, "O4": {"Vzz_1e21_V_per_m2": -9.2, "asymmetry": 0.29, "isotope": "17O", "quadrupole_coupling_size_MHz": 5.69, "highest_NQR_line_MHz": 1.68}}}, "ground_state": {"method": "r²SCAN", "program": "dft", "energy_above_hull_meV_per_atom": 16, "magnetic_order": "none"}, "notes_on_the_results": {"notes": ["By Löwdin's projections, Al1's p orbital along the axis of Vzz holds 0.42 electrons, and the two across it 0.41 each on average; Al2's p orbital along the axis of Vzz holds 0.38 electrons, and the two across it 0.38 each on average. These counts move charge from anions to cations, so they compare only between sites with like neighbours, and to about 0.03 electron. In our tests an imbalance of under 0.2 electron followed the gradient poorly.", "Where the asymmetry is near 1, Vzz's sign and axis say little."]}, "run_times": {"this_property": ["r²SCAN single point with electric field gradients (13 atoms, 300 k-points): 9 s on 4 vCPUs (AMD EPYC).", "r²SCAN single point (13 atoms, 300 k-points): 14 s on 4 vCPUs (AMD EPYC).", "Together these used 92 vCPU-seconds."]}}